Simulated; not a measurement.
{"formula": "CaScPd2As2", "space_group": "P6_3/mmc", "property": "orbital make-up of the electronic states", "method": {"name": "r²SCAN, with Löwdin's projections of the states", "program": "our DFT code", "known_error": "In our tests on 61 crystals, our DFT code and VASP agreed within 0.05 eV on a centre and 1 point on a share nine times in ten, but another choice of orbitals often changes a share by 10 to 60% of itself, and typically moves a centre by 0.1 eV, or by 0.3 for an early metal's d and 0.7 for a metal's p."}, "notes": ["Our DFT code projects the states on free atoms' orbitals, made orthogonal by Löwdin's method, and our own script averages over energy, so counts and shares are approximate.", "A shell's centre is the mean energy of the middle 80% of its filled states, over all its element's atoms, and its marks are the means around their 10% and 90% points. Its count includes its share of the bonds, so a formally empty shell has one too.", "Energies are from the Fermi level, and states are counted down to −12 eV, or −17 for Sc 3d, As 4s and As 4p. A shell may have gaps between its marks, so its centre is a mean and needn't be a level. Weight in a distant band can pull a mark far out, and the centre too.", "Densities of states are of both spins, and are converged to about 5%, except beside narrow peaks and in dips. Those at the Fermi level are averaged over about 0.1 eV, so beside a steep edge they take in its tail.", "The rest of the states lies in shells that aren't named, such as most elements' outer s, or in no orbital, as between the atoms. Most metals' empty p shells aren't projected on, so their neighbours' counts and shares take in part of that weight.", "The empty d shell of Ca is projected on for the shares, and not for the counts.", "The d shells of Ca and Sc are wide enough to take in part of the neighbours' states, so their weight in the filled states and at the Fermi level can be too high."], "structure": {"cell": {"a": 4.32, "c": 14.191}, "sites": [["Ca", "2b", 0, 0, 0.25], ["Sc", "2a", 0, 0, 0], ["Pd", "4f", "1/3", "2/3", 0.0942], ["As", "4f", "1/3", "2/3", 0.6164]], "relaxed_in": "r²SCAN", "starting_structure": "a calculated one, made by putting other elements into a structure from the Materials Project or the Crystallography Open Database and relaxing it with the learned potential PET-OMat"}, "values": {"filled_shells": {"Sc 3d": {"electrons_per_atom": 1.8, "centre_eV": -2.77, "lower_mark_eV": -6.9, "upper_mark_eV": -0.6}, "Pd 4d": {"electrons_per_atom": 9.3, "centre_eV": -3.51, "lower_mark_eV": -5.2, "upper_mark_eV": -1.8}, "As 4s": {"electrons_per_atom": 1.6, "centre_eV": -11.61, "lower_mark_eV": -12.1, "upper_mark_eV": -7.0}, "As 4p": {"electrons_per_atom": 4.1, "centre_eV": -3.51, "lower_mark_eV": -5.6, "upper_mark_eV": -0.8}}, "states_at_the_fermi_level_per_eV_per_atom": 0.3, "mean_states_per_eV_per_atom_in_ranges_from_the_fermi_level": {"−1.5 to 0 eV": 0.45, "−0.3 to 0 eV": 0.33, "0 to 0.3 eV": 0.29, "0 to 1.5 eV": 0.34}, "shares_at_the_fermi_level_percent": {"As 4p": 42, "Pd 4d": 28, "Sc 3d": 16, "Ca 3d": 8, "As 4s": 2, "the rest": 5}, "states_at_the_fermi_level_per_eV_per_atom_of_its_element": {"Ca 3d": 0.14, "Sc 3d": 0.29, "Pd 4d": 0.25, "As 4s": 0.014, "As 4p": 0.37}}, "ground_state": {"method": "r²SCAN", "program": "our DFT code", "energy_above_hull_meV_per_atom": 48, "magnetic_order": "none"}, "notes_on_the_results": {"notes": ["Within 1.5 eV of the Fermi level the density of states, per eV and atom and averaged over about 0.1 eV, is highest (0.63) at −1.20 eV. Within 1.5 eV of the Fermi level it is lowest (0.19) at +0.45 eV."]}, "run_times": {"this_property": ["Our DFT code, r²SCAN single point with density of states, 2 runs (12 atoms, 300 k-points, 1,620-point k-mesh for the density of states): 16 to 19 s each on 16 vCPUs (AMD EPYC).", "Of these, the runs added for the analysis of the shells (methods run: r²SCAN) used 5.1 vCPU-minutes.", "Of these, the runs added for the analysis of the Fermi level (methods run: r²SCAN) used 4.3 vCPU-minutes.", "A calculation may also rest on runs that weren't added for it."]}}